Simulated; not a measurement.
{"material": "amorphous In₄₇Sn₂₈Al₁₈Zn₇ oxide", "family": "amorphous oxide semiconductors", "design": {"base": "In", "second": "Sn", "second_percent": 28, "third": "Al", "third_percent": 18, "fourth": "Zn", "fourth_percent": 7}, "nominal_atomic_percent": {"Al": 6.91, "In": 18.04, "O": 61.61, "Sn": 10.75, "Zn": 2.69}, "method": "The learned potential PET-MAD-S 1.6 cooled 6 melts of about 102 atoms (starting temperature 3400 to 4000 K) at 75 to 250 K/ps, with its pressure corrected to DFT's, to 45% of their starting temperature, and then to 300 K in a few ps. r²SCAN+rVV10 then relaxed each glass's atoms and volume at 0 K. Springs kept the hot anions from pairing. So fast a quench leaves more disorder than a real glass has, and the composition may really crystallise or unmix. VASP then calculated the cells in r²SCAN+rVV10 at one k-point, without spin. A cell counts as relaxed if no force is over 0.15 eV/Å. A learned potential proposes how the ions follow a strain or a field, and directions in which it slides are pinned. That can leave one cell's modulus a fifth too high. The moduli are Voigt's averages, an upper bound. Neighbours are counted within 1.32 times the cation's usual distance to its three nearest anions, and their means are over the cations. The mean bond length averages each kind of bond's median. The formation energy is from the elements' crystals and molecules, whose runs had their own cutoff and k-meshes, with no correction. The electrons' responses are plain r²SCAN's. ε∞ is from our DFT code, by perturbation theory on a 3×3×3 mesh, with the cells as VASP had relaxed them. The ions' part of κ is VASP's, with Born charges from a finite field at one k-point. The spectrum is VASP's, of independent electrons on a 3×3×3 mesh, with the empty bands raised by HSE06's shift. Tauc's line is fitted where α is 30,000 to 200,000 per cm, and no gap is given where it ends well below the cells' lowest transitions. The index is at 633 nm, from our DFT code's ε∞, with that spectrum's dispersion.", "check_against_measurements": {"summary": "Against measurements on dense films and bulk glasses of oxides and oxynitrides, this method's mean error, and its root-mean-square error in a change, were: density 1% low and 5% (45 cases); Young's modulus 18% low and 21% (29 cases); index 1% high and 3% (34 cases); dielectric constant κ 3% low and 37% (76 cases); Tauc gap 13% low and 23% (31 cases, and 1 with no value). Over amorphous materials of all sorts, they were 1% high and 2% for 50 bond lengths, and 1% high and 13% for 53 coordination numbers. No formation energy or thermal conductivity was compared. Those cases had ε∞ from VASP's finite field at one k-point, so the index and κ with our DFT code's ε∞ haven't been compared with measurements.", "properties": {"density": {"bar": "met", "least_change_taken_as_resolved": "12%"}, "Young's modulus": {"bar": "missed, with an error in a change of 21% (23% among films), against a bar of 11% and 64% for predicting no change", "least_change_taken_as_resolved": "26%"}, "refractive index": {"bar": "missed, with an error in a change of 4.1% among films, against a bar of 3.5% and 19% for predicting no change", "least_change_taken_as_resolved": "7%"}, "dielectric constant κ": {"bar": "missed, with an error in a change of 37% (45% among films), against a bar of 15% and 90% for predicting no change", "least_change_taken_as_resolved": "57%"}, "mean bond length": {"bar": "missed, with an error in a change of 2.7% among films, against a bar of 2% and 22% for predicting no change", "least_change_taken_as_resolved": "4%"}, "mean coordination number": {"bar": "missed, with an error in a change of 13% (15% among films), against a bar of 10% and 69% for predicting no change", "least_change_taken_as_resolved": "17%"}}}, "density_g_per_cm3": {"mean": 6.178, "standard_error": 0.047, "cells": 6}, "youngs_modulus_gpa": {"mean": 116.391, "standard_error": 5.526, "cells": 6}, "refractive_index": {"mean": 2.074, "standard_error": 0.004, "cells": 4}, "static_dielectric_constant": {"mean": 15.288, "standard_error": 0.155, "cells": 4}, "mean_coordination": {"mean": 5.449, "standard_error": 0.044, "cells": 6}, "mean_bond_length_angstrom": {"mean": 2.069, "standard_error": 0.003, "cells": 6}, "formation_energy_ev_per_atom": {"mean": -2.006, "standard_error": 0.003, "cells": 6}, "reuss_lower_bound_on_youngs_modulus_gpa": 105.904, "neighbours": {"Al": {"O": {"number": 4.667, "median_distance_angstrom": 1.805}}, "In": {"O": {"number": 5.709, "median_distance_angstrom": 2.163}}, "O": {"Al": {"number": 0.521, "median_distance_angstrom": 1.805}, "In": {"number": 1.67, "median_distance_angstrom": 2.163}, "Sn": {"number": 1.005, "median_distance_angstrom": 2.063}, "Zn": {"number": 0.194, "median_distance_angstrom": 2.005}}, "Sn": {"O": {"number": 5.727, "median_distance_angstrom": 2.063}}, "Zn": {"O": {"number": 4.562, "median_distance_angstrom": 2.005}}}, "notes_on_the_results": {"remarks": ["1 of the 6 melts showed Bragg peaks at first, and ended amorphous only when cooled again, faster.", "HSE06's highest filled and lowest empty levels at Γ, which may be a defect's, lie 2.34, 2.57, 2.52, 2.62 eV apart in the cells. It puts the six levels on each side of the gap 1.12 eV further apart, on average, than r²SCAN does.", "No Tauc gap is given, since the fitted line ends below the cells' lowest transitions.", "The cells' own indices are 2.083, 2.077, 2.076, 2.062, and those cells' mean density is 6.224 g/cm³."]}, "run_times": ["r²SCAN response to a field in our DFT code, 4 runs (99 to 104 atoms): 25 to 33 s each on one H100."]}